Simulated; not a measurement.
{"formula": "BaAg2Au3", "space_group": "Cmcm", "property": "Mössbauer parameters", "of": {"nucleus": "197Au"}, "method": {"name": "r²SCAN", "program": "dft", "known_error": "Those of linear gold(I) were 11 to 38% too small, and those of square-planar gold(III) up to 1.9 mm/s off, most of all where the measured one is near zero."}, "notes": ["Spin–orbit coupling is left out, which can move the gradients at and beside Au. In our tests it moved some heavy elements' by next to nothing, and Bi's in Bi₂Se₃ by over half.", "The line was fitted to shifts from −1.47 to +2.45 mm/s, so one outside that range may be further off."], "structure": {"cell": {"a": 10.898, "b": 9.426, "c": 5.545}, "sites": [["Ba", "4c", 0, 0.206, 0.25], ["Ag", "8e", 0.2775, 0, 0], ["Au", "4c", 0, 0.5669, 0.25], ["Au", "8g", 0.1896, 0.7666, 0.25]], "relaxed_in": "r²SCAN", "starting_structure": "a calculated one from the Alexandria database"}, "values": {"sites": {"Au1": {"isomer_shift_mm_per_s": null, "quadrupole_splitting_mm_per_s": -1.95, "Vzz_1e21_V_per_m2": -17.8, "asymmetry": 0.47, "Vzz_axis": "along a"}, "Au2": {"isomer_shift_mm_per_s": null, "quadrupole_splitting_mm_per_s": -2.72, "Vzz_1e21_V_per_m2": -24.1, "asymmetry": 0.63, "Vzz_axis": "at 30° to its shortest bond (to Ag)"}}}, "ground_state": {"method": "r²SCAN", "program": "dft", "energy_above_hull_meV_per_atom": 39, "magnetic_order": "none"}, "notes_on_the_results": {"notes": ["The parameters are for atoms at rest. Velocities are for the γ ray of 77.3 keV. The splitting has the sign of eQVzz, for the ground level's tabulated quadrupole moment Q of +547 mb (Stone, IAEA, INDC(NDS)-0833, 2021). A site's number counts its element's sites in the structure's order.", "At Au1 the isomer shift comes out as +3.22 mm/s.", "At Au2 the isomer shift comes out as +3.75 mm/s.", "By Löwdin's projections in the DFT code, Au1's d orbitals hold 9.78 electrons, and dxy + dx²−y² − (dxz + dyz)/2 − dz² is +0.01, with z along the axis of Vzz; Au2's d orbitals hold 9.78 electrons, and dxy + dx²−y² − (dxz + dyz)/2 − dz² is +0.02, with z along the axis of Vzz. These counts move charge from anions to cations, so they compare only between sites with like neighbours, and to about 0.03 electron. A positive imbalance makes Vzz more positive, but uneven p orbitals, which aren't counted, often outweigh it.", "The isomer shift is against a source in Pt, from the density at the nucleus by a straight line that is fitted to the measured shifts of 12 sites. It misses those by nearly a fifth of their range, so the shift isn't given as a value."]}, "run_times": {"this_property": ["r²SCAN single point with electric field gradients (12 atoms, 686 k-points): 55 s on 4 vCPUs (Intel Xeon).", "r²SCAN single point with electric field gradients on a coarser k-mesh as a check (12 atoms, 336 k-points): 35 s on 4 vCPUs (Intel Xeon).", "r²SCAN single point (12 atoms, 336 k-points): 21 s on 16 vCPUs (AMD EPYC).", "Together these used 12 vCPU-minutes."]}}